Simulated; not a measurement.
{"formula": "Mg2ScUO6", "space_group": "R3", "property": "electric field gradients and quadrupole couplings", "method": {"name": "r²SCAN+U (U = 1 eV on uranium)", "program": "dft", "known_error": "In our tests on 74 crystals, none a known magnet or with a U, 83 quadrupole couplings lay typically 10% from the measured ones, but small ones can be far off, and in four salts with nearly degenerate d orbitals Fe's Mössbauer splittings were mostly 1.6 to 3 times too large."}, "notes": ["The gradients are for atoms at rest. Vzz is the tensor's principal value of largest size. A coupling is the size of eQVzz/h, for the isotope's tabulated quadrupole moment Q (Stone, IAEA, INDC(NDS)-0833, 2021). A site's number counts its element's sites in the structure's order.", "Spin–orbit coupling is left out, which can move the gradients at and beside U. In our tests it moved some heavy elements' by next to nothing, and Bi's in Bi₂Se₃ by over half.", "The gradients are those of the magnetic state, whose order, uneven filling of the orbitals or slight distortion can give a site a gradient or an asymmetry that the structure's symmetry forbids. Where it makes a site's atoms differ, the largest is given. An NQR line leaves out the hyperfine field of that order, which would split it.", "The remaining notes are on the crystal's structure and ground state.", "The ground state's moments on uranium are the spins alone, without the orbital moments that spin–orbit coupling brings. The real moments on uranium, and their order, may be quite different, or they may vanish.", "In our tests on UO₂, CeO₂ and CeF₃, the gap in r²SCAN+U was about 1 to 3 eV too narrow (against the measured gaps in Chen and Kaltsoyannis, J. Phys. Chem. C 126, 11426, 2022; Lukens et al., Chemical Science, 2023; and Itoh et al., Journal of Luminescence, 2009).", "With spin–orbit coupling a gap in r²SCAN+U is usually too narrow, so it needn't be nearer the real one than the gap without.", "r²SCAN+U can choose the wrong magnetic order, or give one to a crystal that really has none."], "caution": "The crystal's structure or ground state is in some doubt; see the notes after the results.", "values": {"sites": {"Mg1": {"Vzz_1e21_V_per_m2": 0.57, "asymmetry": 0.0, "isotope": "25Mg", "quadrupole_coupling_size_MHz": 2.72, "highest_NQR_line_MHz": 0.816}, "Mg2": {"Vzz_1e21_V_per_m2": 0.93, "asymmetry": 0.0, "isotope": "25Mg", "quadrupole_coupling_size_MHz": 4.47, "highest_NQR_line_MHz": 1.34}, "Sc": {"Vzz_1e21_V_per_m2": 1.23, "asymmetry": 0.0, "Vzz_axis": "along c", "isotope": "45Sc", "quadrupole_coupling_size_MHz": 6.56, "highest_NQR_line_MHz": 1.4}, "U": {"Vzz_1e21_V_per_m2": null}, "O1": {"Vzz_1e21_V_per_m2": -1.05, "asymmetry": 0.37, "isotope": "17O", "quadrupole_coupling_size_MHz": 0.65, "highest_NQR_line_MHz": 0.19}, "O2": {"Vzz_1e21_V_per_m2": -1.19, "asymmetry": 0.1, "isotope": "17O", "quadrupole_coupling_size_MHz": 0.737, "highest_NQR_line_MHz": 0.221}}}, "structure": {"cell": {"a": 5.358, "c": 14.339}, "sites": [["Mg", "3a", 0, 0, 0], ["Mg", "3a", 0, 0, 0.498], ["Sc", "3a", 0, 0, 0.2084], ["U", "3a", 0, 0, 0.7078], ["O", "9b", 0.0102, 0.3026, 0.1065], ["O", "9b", 0.0296, 0.6648, 0.2729]], "relaxed_in": "r²SCAN+U (U = 1 eV on uranium)", "starting_structure": "a calculated one from the Alexandria database"}, "ground_state": {"method": "r²SCAN+U", "program": "dft", "energy_above_hull_meV_per_atom": 37, "magnetic_order": "ferromagnetic", "kind_of_order_is_decided_in_this_method": false}, "notes_on_the_results": {"notes": ["In 10²¹ V/m², Vzz comes out as +18.9 (asymmetry 0.00) at U. That isn't given as a value, since the f shell may be partly filled, and this calculation can't be relied on for which of its orbitals are filled.", "The remaining notes are on the crystal's structure and ground state.", "The magnetic order is undecided, since the lowest states are too close to rank with confidence.", "The gap depends on the order: in r²SCAN+U and on the same k-points, another state, with opposed spins and no net moment, has a gap that is 0.09 eV wider.", "The electrons with a U may settle in several states, and this is the lowest that a search found in this cell."]}, "run_times": {"this_property": ["r²SCAN+U single point with electric field gradients (10 atoms, 392 k-points, spin-polarised): 13 s on 16 vCPUs (Intel Xeon)."]}}